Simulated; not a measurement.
{"formula": "IrSi", "space_group": "Pnma", "property": "lattice thermal conductivity", "of": {"temperature_K": 300}, "method": {"name": "the phonons' Boltzmann equation by relaxation times, with three-phonon and isotope scattering but none by electrons, and wave-like tunnelling between branches, on forces from r²SCAN", "program": "The DFT code and phono3py 4.13, with our own scripts for the force constants", "known_error": "In our tests near 300 K, some in PBEsol, crystals that were too anharmonic for this method or had imaginary modes came out at 0.3 to 4 times the measured value."}, "notes": ["As calculated, the crystal has no gap, or one of under 0.1 eV. Heat that electrons carry, which is most of a good metal's, is left out, and so is their scattering of phonons.", "Wavevectors q are in the reciprocal axes of the conventional cell.", "The values leave out spin–orbit coupling."], "caution": "Some of these results are doubtful; see the notes after them.", "structure": {"cell": {"a": 5.542, "b": 3.251, "c": 6.272}, "sites": [["Ir", "4c", 0.0013, 0.25, 0.2053], ["Si", "4c", 0.1813, 0.25, 0.5631]], "relaxed_in": "r²SCAN", "starting_structure": "a measured one from the Crystallography Open Database"}, "values": {"conductivity_W_per_m_K": null}, "ground_state": {"method": "r²SCAN", "program": "dft", "energy_above_hull_meV_per_atom": 0, "magnetic_order": "none"}, "notes_on_the_results": {"notes": ["The conductivity isn't settled, since the fitted force constants give imaginary phonons, among them one of 20i cm⁻¹ at q = (1/4, 1/4, 1/4) (in the Brillouin zone of Pnma), with 91% of its kinetic energy on Ir, so the crystal may be unstable at 0 K in this method, though the fit's error can be as large in a soft mode.", "With the imaginary modes simply left out, phono3py gives 3.6 W/(m K) at 300 K, as a mean over directions, with principal values from 2.0 to 5.8. That is by relaxation times and tunnelling, and without four-phonon scattering. It may be far off, and counts as no value. In our test in DFT, five real crystals with modes of up to 110i cm⁻¹ came out at 0.3 to 1.9 times their measured conductivities.", "A separate calculation of its harmonic spectrum, by frozen waves, found no imaginary mode at its own wavevectors.", "The remaining notes are on the crystal's structure and ground state.", "Learned potentials relaxed some other structures of this formula and put them higher, and DFT didn't calculate them, so one may still be lower."]}, "run_times": {"this_property": ["Drawing of randomly displaced supercells: 2 s on 4 vCPUs (AMD EPYC).", "r²SCAN single point, 144 runs: from 8 s (24 atoms, 48 k-points) to 69 s (40 atoms, 4×4×4 k-mesh) on 16 vCPUs, summing to 70 min.", "phono3py, harmonic phonons, after a fit of force constants to given forces (8 atoms, 1,377 q-points): 18 s on 16 vCPUs (AMD EPYC).", "phono3py, phonon Boltzmann transport by relaxation times with three-phonon scattering, after a fit of force constants to given forces (8 atoms, 1,377 q-points): 2.7 min on 16 vCPUs (AMD EPYC).", "Together these used 19 vCPU-hours."]}}